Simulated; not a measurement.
{"formula": "Ba4Ca3", "space_group": "I4/mmm", "property": "orbital make-up of the electronic states", "method": {"name": "r²SCAN, with Löwdin's projections of the states", "program": "our DFT code", "known_error": "In our tests on 61 crystals, our DFT code and VASP agreed within 0.05 eV on a centre and 1 point on a share nine times in ten, but another choice of orbitals often changes a share by 10 to 60% of itself, and typically moves a centre by 0.1 eV, or by 0.3 for an early metal's d and 0.7 for a metal's p."}, "notes": ["Our DFT code projects the states on free atoms' orbitals, made orthogonal by Löwdin's method, and our own script averages over energy, so counts and shares are approximate.", "A shell's centre is the mean energy of the middle 80% of its filled states, over all its element's atoms, and its marks are the means around their 10% and 90% points. Its count includes its share of the bonds, so a formally empty shell has one too.", "Energies are from the Fermi level, and states are counted down to −17 eV. A shell may have gaps between its marks, so its centre is a mean and needn't be a level. Weight in a distant band can pull a mark far out, and the centre too.", "Densities of states are of both spins, and are converged to about 5%, except beside narrow peaks and in dips. Those at the Fermi level are averaged over about 0.1 eV, so beside a steep edge they take in its tail.", "The rest of the states lies in shells that aren't named, such as most elements' outer s, or in no orbital, as between the atoms. Most metals' empty p shells aren't projected on, so their neighbours' counts and shares take in part of that weight.", "The empty d shells of Ba and Ca are projected on for the shares, and not for the counts.", "The d shells of Ba and Ca are wide enough to take in part of the neighbours' states, so their weight at the Fermi level can be too high.", "These states are calculated without spin–orbit coupling, which would split Ba 5p."], "caution": "The crystal's structure or ground state is in some doubt; see the notes after the results.", "structure": {"cell": {"a": 4.795, "c": 34.493}, "sites": [["Ba", "4e", 0, 0, 0.2925], ["Ba", "4e", 0, 0, 0.4309], ["Ca", "2a", 0, 0, 0], ["Ca", "4e", 0, 0, 0.1384]], "relaxed_in": "r²SCAN", "starting_structure": "a calculated one from the Alexandria database"}, "values": {"filled_shells": {"Ba 5p": {"electrons_per_atom": 6.0, "centre_eV": -14.55, "lower_mark_eV": -14.8, "upper_mark_eV": -14.4}}, "states_at_the_fermi_level_per_eV_per_atom": 0.74, "mean_states_per_eV_per_atom_in_ranges_from_the_fermi_level": {"−1.5 to 0 eV": 0.95, "−0.3 to 0 eV": 0.87, "0 to 0.3 eV": 0.86, "0 to 1.5 eV": 1.91}, "shares_at_the_fermi_level_percent": {"Ba 5d": 61, "Ca 3d": 17, "the rest": 22}, "states_at_the_fermi_level_per_eV_per_atom_of_its_element": {"Ba 5d": 0.79, "Ca 3d": 0.3}}, "ground_state": {"method": "r²SCAN", "program": "our DFT code", "energy_above_hull_meV_per_atom": 14, "magnetic_order": "none", "kind_of_order_is_decided_in_this_method": false}, "notes_on_the_results": {"notes": ["Within 1.5 eV of the Fermi level the density of states, per eV and atom and averaged over about 0.1 eV, is highest (2.91) at +1.40 eV. Within 1.5 eV of the Fermi level it is lowest (0.64) at the lower end of that range.", "The remaining notes are on the crystal's structure and ground state.", "No moments are counted, by the atomic spheres and the net moment, but the run that gives the ground state's energy is spin-polarised, which the real crystal may not be. Its spin density's absolute value adds up to 0.50 μB per atom. Other results here may be for a state without spin. A rougher run with a net moment of 1 μB held in the primitive cell lay 27 meV per atom lower, so a state with moments probably lies lower."]}, "run_times": {"this_property": ["Our DFT code, r²SCAN single point with density of states, 4 runs (7 atoms, 14×14×14 k-mesh for the density of states, spin-polarised): from 3.4 min (8×8×8 k-mesh) to 13 min (11×11×11 k-mesh) on 16 vCPUs (AMD EPYC), summing to 34 min.", "Of these, the runs added for the analysis of the shells (methods run: r²SCAN) used 4.6 vCPU-hours.", "Of these, the runs added for the analysis of the Fermi level (methods run: r²SCAN) used 4.4 vCPU-hours.", "A calculation may also rest on runs that weren't added for it."]}}